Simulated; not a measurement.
{"material": "amorphous Hf₈₇Al₁₃ oxide", "family": "amorphous high-κ oxides", "design": {"base": "Hf", "second": "Al", "second_percent": 13, "third": null, "third_percent": 0, "fourth": null, "fourth_percent": 0, "nitrogen": 0}, "nominal_atomic_percent": {"Al": 4.43, "Hf": 29.64, "O": 65.93}, "method": "One cell of this glass, which learned potentials quenched from the melt and DFT then relaxed. One cell's values scatter about the glass's. Springs kept the hot anions from pairing. So fast a quench leaves more disorder than a real glass has, and the composition may really crystallise or unmix. VASP then calculated the cells in r²SCAN+rVV10 at one k-point, without spin. A cell counts as relaxed if no force is over 0.15 eV/Å. A learned potential proposes how the ions follow a strain or a field, and directions in which it slides are pinned. That can leave one cell's modulus a fifth too high. The moduli are Voigt's averages, an upper bound. Neighbours are counted within 1.32 times the cation's usual distance to its three nearest anions, and their means are over the cations. The mean bond length averages each kind of bond's median. The formation energy is from the elements' crystals and molecules, whose runs had their own cutoff and k-meshes, with no correction. The electrons' responses are plain r²SCAN's. The spectrum is of independent electrons on a finer mesh, with the empty bands raised by HSE06's shift. Tauc's line is fitted where α is 30,000 to 200,000 per cm, and no gap is given where it ends well below the cells' lowest transitions. The index is at 633 nm, from ε∞ in a finite field, with that spectrum's dispersion.", "check_against_measurements": {"summary": "Against measurements on dense films and bulk glasses of oxides and oxynitrides, this method's mean error, and its root-mean-square error in a change, were: density 1% low and 5% (45 cases); Young's modulus 18% low and 21% (29 cases); index 1% high and 3% (34 cases); dielectric constant κ 3% low and 37% (76 cases); Tauc gap 13% low and 23% (31 cases, and 1 with no value). Over amorphous materials of all sorts, they were 1% high and 2% for 50 bond lengths, and 1% high and 13% for 53 coordination numbers. No formation energy or thermal conductivity was compared.", "properties": {"density": {"bar": "met", "least_change_taken_as_resolved": "12%"}, "Young's modulus": {"bar": "missed, with an error in a change of 21% (23% among films), against a bar of 11% and 64% for predicting no change", "least_change_taken_as_resolved": "26%"}, "refractive index": {"bar": "missed, with an error in a change of 4.1% among films, against a bar of 3.5% and 19% for predicting no change", "least_change_taken_as_resolved": "7%"}, "dielectric constant κ": {"bar": "missed, with an error in a change of 37% (45% among films), against a bar of 15% and 90% for predicting no change", "least_change_taken_as_resolved": "57%"}, "Tauc gap": {"bar": "missed, with an error in a change of 23%, against a bar of 9% and 39% for predicting no change", "least_change_taken_as_resolved": "26%"}, "mean bond length": {"bar": "missed, with an error in a change of 2.7% among films, against a bar of 2% and 22% for predicting no change", "least_change_taken_as_resolved": "4%"}, "mean coordination number": {"bar": "missed, with an error in a change of 13% (15% among films), against a bar of 10% and 69% for predicting no change", "least_change_taken_as_resolved": "17%"}}}, "atoms_in_the_cell": {"Al": 4, "Hf": 29, "O": 64}, "density_g_per_cm3": 8.987, "youngs_modulus_gpa": 150.977, "mean_coordination": 6.273, "mean_bond_length_angstrom": 2.083, "formation_energy_ev_per_atom": -3.683, "static_dielectric_constant": 17.641, "refractive_index": 2.064, "tauc_gap_ev": 5.57, "bulk_modulus_gpa": 154.131, "shear_modulus_gpa": 56.472, "electronic_dielectric_constant": 4.144, "hse06_gap_between_levels_at_gamma_ev": 5.473, "failures": [], "structure_from_the_learned_potential": {"cubic_cell_side_angstrom": 10.559, "positions_angstrom": {"Al": [[7.108, 8.85, 7.566], [2.598, 3.836, 0.794], [9.07, 8.831, 9.971], [1.053, 2.431, 7.179]], "Hf": [[4.38, 6.35, 5.196], [6.854, 4.458, 7.19], [3.057, 4.609, 7.928], [4.603, 2.581, 5.829], [4.077, 1.737, 8.751], [1.388, 4.571, 4.868], [2.975, 2.094, 3.074], [8.561, 3.096, 4.735], [2.447, 10.085, 1.246], [5.9, 4.037, 2.695], [7.043, 6.619, 10.553], [5.694, 9.288, 2.914], [8.483, 6.512, 5.592], [0.86, 7.889, 5.048], [4.243, 9.86, 5.929], [9.831, 4.468, 1.938], [4.483, 6.697, 1.577], [0.212, 6.307, 7.827], [1.176, 0.454, 5.017], [8.274, 0.847, 1.757], [1.118, 9.608, 8.539], [3.91, 7.897, 8.636], [8.846, 1.231, 8.057], [0.29, 2.029, 0.086], [1.338, 6.961, 0.379], [8.081, 10.353, 5.119], [7.346, 3.426, 10.15], [5.169, 1.378, 0.964], [9.565, 8.325, 2.294]], "O": [[0.739, 4.04, 0.471], [9.365, 9.953, 0.906], [7.965, 9.437, 3.161], [5.049, 7.222, 10.14], [3.887, 0.41, 10.263], [4.718, 8.225, 4.615], [6.604, 3.029, 5.637], [2.321, 9.314, 5.188], [4.831, 2.735, 3.834], [1.026, 2.527, 5.366], [7.489, 10.541, 7.215], [2.095, 3.888, 3.11], [8.158, 1.354, 3.709], [2.484, 8.53, 10.096], [0.026, 2.37, 8.627], [0.822, 8.079, 7.071], [8.623, 1.692, 10.226], [2.8, 2.51, 7.381], [0.977, 0.538, 7.112], [7.873, 8.404, 5.996], [4.113, 0.39, 2.393], [0.011, 6.329, 1.783], [3.063, 9.547, 7.757], [10.221, 9.71, 4.745], [5.881, 5.143, 0.981], [2.103, 2.008, 1.125], [6.818, 5.197, 9.084], [2.313, 6.525, 4.605], [1.131, 4.412, 7.213], [9.774, 2.344, 1.794], [0.089, 6.105, 5.781], [6.467, 10.473, 1.351], [3.15, 3.53, 9.643], [3.875, 6.422, 7.256], [8.832, 6.496, 7.595], [9.571, 7.333, 4.043], [3.299, 1.096, 5.023], [2.816, 5.679, 1.011], [5.998, 10.351, 4.736], [1.184, 0.206, 10.225], [4.973, 3.7, 7.605], [7.519, 8.295, 9.193], [3.827, 8.554, 1.935], [7.789, 4.337, 3.247], [1.579, 0.491, 3.018], [5.362, 8.68, 7.4], [9.139, 1.507, 6.032], [1.022, 8.608, 1.749], [4.2, 3.133, 1.555], [10.546, 7.751, 9.526], [4.893, 0.953, 7.09], [5.7, 2.247, 9.752], [1.996, 6.139, 9.019], [8.627, 7.604, 0.73], [6.861, 2.521, 1.485], [8.61, 4.504, 6.13], [10.15, 4.211, 3.941], [7.788, 2.959, 8.221], [4.778, 5.625, 3.343], [6.294, 7.593, 1.954], [9.627, 10.013, 8.733], [3.423, 4.374, 5.652], [6.394, 5.968, 5.805], [8.459, 4.864, 0.505]]}}, "structure_relaxed_by_dft": {"cubic_cell_side_angstrom": 10.524, "positions_angstrom": {"Al": [[7.143, 8.804, 7.503], [2.584, 3.78, 0.81], [9.019, 8.804, 9.935], [1.065, 2.449, 7.131]], "Hf": [[4.351, 6.355, 5.226], [6.881, 4.535, 7.178], [3.037, 4.555, 7.964], [4.632, 2.649, 5.852], [3.939, 1.412, 8.677], [1.396, 4.593, 4.842], [2.96, 2.095, 3.112], [8.544, 3.092, 4.716], [2.44, 10.057, 1.291], [5.871, 4.026, 2.701], [7.009, 6.59, 0.018], [5.685, 9.262, 2.883], [8.46, 6.481, 5.486], [0.885, 7.883, 5.073], [4.3, 9.898, 5.867], [9.754, 4.431, 1.928], [4.445, 6.654, 1.601], [0.143, 6.251, 7.812], [1.205, 0.454, 5.042], [8.226, 0.833, 1.747], [1.104, 9.566, 8.523], [3.993, 8.012, 8.627], [8.829, 1.258, 8.03], [0.273, 2.007, 0.09], [1.308, 6.868, 0.332], [8.103, 10.333, 5.082], [7.209, 3.391, 10.087], [5.115, 1.36, 0.952], [9.58, 8.293, 2.254]], "O": [[0.73, 3.972, 0.514], [9.364, 9.935, 0.882], [7.974, 9.425, 3.125], [5.015, 7.207, 10.112], [3.886, 0.222, 10.334], [4.69, 8.22, 4.576], [6.617, 3.096, 5.594], [2.355, 9.288, 5.288], [4.802, 2.758, 3.853], [1.093, 2.513, 5.295], [7.53, 10.495, 7.158], [2.103, 3.902, 3.075], [8.08, 1.369, 3.692], [2.426, 8.418, 9.926], [0.037, 2.383, 8.595], [0.932, 8.005, 7.116], [8.574, 1.697, 10.182], [2.833, 2.477, 7.343], [0.956, 0.559, 7.112], [7.884, 8.368, 5.928], [4.124, 0.389, 2.45], [10.496, 6.29, 1.735], [3.181, 9.859, 7.883], [10.207, 9.679, 4.768], [5.817, 5.11, 0.981], [2.099, 1.943, 1.173], [6.749, 5.186, 9.079], [2.304, 6.531, 4.559], [1.127, 4.362, 7.111], [9.72, 2.315, 1.805], [0.083, 6.12, 5.772], [6.44, 10.428, 1.32], [3.092, 3.381, 9.62], [3.734, 6.507, 7.311], [8.705, 6.455, 7.544], [9.589, 7.317, 3.999], [3.323, 1.104, 5.039], [2.815, 5.627, 0.983], [6.01, 10.325, 4.691], [1.222, 0.212, 10.184], [4.976, 3.884, 7.522], [7.469, 8.289, 9.16], [3.81, 8.523, 1.9], [7.785, 4.354, 3.205], [1.593, 0.436, 3.049], [5.386, 8.705, 7.319], [9.158, 1.533, 5.996], [1.042, 8.554, 1.705], [4.183, 3.116, 1.574], [10.455, 7.711, 9.483], [5.008, 1.011, 7.038], [5.576, 2.121, 9.644], [1.76, 5.876, 9.07], [8.579, 7.588, 0.727], [6.803, 2.505, 1.463], [8.629, 4.508, 6.094], [10.125, 4.213, 3.926], [7.724, 2.956, 8.174], [4.765, 5.618, 3.369], [6.274, 7.544, 1.95], [9.606, 9.994, 8.717], [3.397, 4.412, 5.643], [6.364, 5.997, 5.758], [8.386, 4.805, 0.476]]}}, "run_times": ["melt and quench on the learned potential PET-MAD-S 1.6, 3 runs (97 to 100 atoms): 3,828 to 5,581 s each on 4 vCPUs (AMD EPYC, Intel Xeon).", "r²SCAN+rVV10 relaxation in VASP, 6 runs (97 to 102 atoms): 301 to 987 s each on 16 vCPUs (AMD EPYC, Intel Xeon).", "r²SCAN response to a field in VASP, 4 runs (97 to 102 atoms): 856 to 1,935 s each on 16 vCPUs (AMD EPYC, Intel Xeon).", "r²SCAN+rVV10 force constants in VASP, 4 runs (97 to 102 atoms): 521 to 941 s each on 16 vCPUs (AMD EPYC, Intel Xeon).", "r²SCAN+rVV10 elastic constants in VASP, 6 runs (97 to 102 atoms): 749 to 2,275 s each on 16 vCPUs (AMD EPYC, Intel Xeon).", "HSE06 levels in VASP, 4 runs (97 to 102 atoms): 165 to 264 s each on 16 vCPUs (AMD EPYC, Intel Xeon).", "r²SCAN optical spectrum in VASP, 4 runs (97 to 102 atoms): 499 to 755 s each on 16 vCPUs (AMD EPYC, Intel Xeon).", "melt and quench on the learned potential PET-MAD-S 1.6 (with VASP's single points, to correct its pressure), 3 runs (97 to 102 atoms): 5,303 to 9,723 s each on 4 vCPUs (AMD EPYC, Intel Xeon)."]}